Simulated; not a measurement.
{"formula": "C12H8CuIN4", "space_group": "P-1", "property": "orbital make-up of the electronic states", "method": {"name": "r²SCAN+rVV10, with Löwdin's projections of the states", "program": "our DFT code", "known_error": "In our tests on 61 crystals, our DFT code and VASP agreed within 0.05 eV on a centre and 1 point on a share nine times in ten, but another choice of orbitals often changes a share by 10 to 60% of itself, and typically moves a centre by 0.1 eV, or by 0.3 for an early metal's d and 0.7 for a metal's p."}, "notes": ["Our DFT code projects the states on free atoms' orbitals, made orthogonal by Löwdin's method, and our own script averages over energy, so counts and shares are approximate.", "A shell's centre is the mean energy of the middle 80% of its filled states, over all its element's atoms, and its marks are the means around their 10% and 90% points. Its count includes its share of the bonds, so a formally empty shell has one too.", "What a shell has below the lowest energy that is counted, as in the 2s bands of N, O and F, is left out, so its count can be short.", "Energies are from the valence-band top, and states are counted down to −12 eV. A shell may have gaps between its marks, so its centre is a mean and needn't be a level. Weight in a distant band can pull a mark far out, and the centre too.", "The shares of the highest filled and the lowest empty state are means over any states that are degenerate with them. Those within 0.3 eV can differ, since a flatter band nearby can outweigh that state.", "The rest of the states lies in shells that aren't named, such as most elements' outer s, or in no orbital, as between the atoms. Most metals' empty p shells aren't projected on, so their neighbours' counts and shares take in part of that weight.", "These states are calculated without spin–orbit coupling, which would split I 5p.", "The remaining notes are on the crystal's structure and ground state.", "r²SCAN binds monovalent Cu in halides too weakly against divalent Cu and the metal, by 0.3 to 0.5 eV for each Cu atom in our tests against measurement. So it makes the real CuCl, CuBr and CuI unstable, and halides with less Cu too stable.", "r²SCAN+rVV10 puts Cu's and Ag's filled d levels too high, so such a compound's gap is typically 0.6 to 1.1 eV too narrow, and can close."], "values": {"filled_shells": {"Cu 3d": {"electrons_per_atom": 9.8, "centre_eV": -1.06, "lower_mark_eV": -3.1, "upper_mark_eV": -0.2}, "C 2p": {"electrons_per_atom": 2.4, "centre_eV": -6.42, "lower_mark_eV": -9.9, "upper_mark_eV": -3.3}, "N 2p": {"electrons_per_atom": 3.4, "centre_eV": -5.36, "lower_mark_eV": -8.0, "upper_mark_eV": -3.5}, "H 1s": {"electrons_per_atom": 0.6, "centre_eV": -7.33, "lower_mark_eV": -9.8, "upper_mark_eV": -4.9}, "I 5p": {"electrons_per_atom": 5.6, "centre_eV": -2.33, "lower_mark_eV": -3.7, "upper_mark_eV": -0.5}}, "shares_within_0.3_eV_of_the_valence_band_top_percent": {"Cu 3d": 71, "I 5p": 16, "N 2p": 7, "C 2p": 2, "H 1s": 1, "the rest": 4}, "shares_within_0.3_eV_of_the_conduction_band_bottom_percent": {"C 2p": 74, "N 2p": 21, "Cu 3d": 1, "the rest": 4}, "shares_of_the_highest_filled_state_percent": {"Cu 3d": 59, "I 5p": 34, "N 2p": 3, "C 2p": 1, "H 1s": 1, "the rest": 2}, "shares_of_the_lowest_empty_state_percent": {"C 2p": 76, "N 2p": 19, "the rest": 4}}, "structure": {"cell": {"a": 8.064, "b": 8.879, "c": 9.26, "alpha": 91.53, "beta": 94.27, "gamma": 111.22}, "sites": [["Cu", "2i", 0.0786, 0.0568, 0.3875], ["C", "2i", 0.053, 0.7343, 0.9542], ["C", "2i", 0.0855, 0.1459, 0.8821], ["C", "2i", 0.0979, 0.2418, 1.0059], ["C", "2i", 0.1833, 0.4096, 0.3702], ["C", "2i", 0.2129, 0.901, 0.1674], ["C", "2i", 0.2122, 0.8095, 0.0423], ["C", "2i", 0.2868, 0.5657, 0.3393], ["C", "2i", 0.2927, 0.499, 0.7099], ["C", "2i", 0.3735, 0.7939, 0.0062], ["C", "2i", 0.4145, 0.3195, 0.3471], ["C", "2i", 0.4623, 0.5997, 0.31], ["C", "2i", 0.473, 0.5266, 0.6858], ["N", "2i", 0.0662, 0.923, 0.2051], ["N", "2i", 0.1448, 0.4744, 0.7274], ["N", "2i", 0.2445, 0.2873, 0.3731], ["N", "2i", 0.4944, 0.2184, 0.0221], ["H", "2i", 0.0459, 0.3791, 0.3942], ["H", "2i", 0.0512, 0.6602, 0.8589], ["H", "2i", 0.2006, 0.1224, 0.8496], ["H", "2i", 0.2258, 0.2954, 0.0687], ["H", "2i", 0.2294, 0.6585, 0.3415], ["H", "2i", 0.3343, 0.9563, 0.239], ["H", "2i", 0.4638, 0.221, 0.3543], ["H", "2i", 0.4512, 0.2791, 0.7117], ["I", "2i", 0.2424, 0.9388, 0.5875]], "relaxed_in": "r²SCAN+rVV10", "starting_structure": "a measured one from the Crystallography Open Database"}, "ground_state": {"method": "r²SCAN+rVV10", "program": "our DFT code", "energy_above_hull_meV_per_atom": 280, "magnetic_order": "none"}, "notes_on_the_results": {"notes": ["The remaining notes are on the crystal's structure and ground state.", "Its volume ends 7% smaller than in the measured structure from which it began. The calculation leaves out thermal and zero-point expansion."]}, "run_times": {"this_property": ["Our DFT code, r²SCAN+rVV10 single point with density of states (52 atoms, 36 k-points, 336-point k-mesh for the density of states): 2.4 min on 16 vCPUs (AMD EPYC)."]}}